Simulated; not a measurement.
{"film": "amorphous InGaZnO₄ (cooled at 270 K/ps)", "defect": "one added H", "method": "Plane-wave PAW DFT in VASP 6.6.1, with the potentials In_d, Ga_d_GW, Zn, O and H, at 450 eV, in a periodic amorphous cell of about 72 metal atoms, made self-consistent at the one k-point (¼, ¼, ¼). Each run begins with a rough one in PBEsol, which in a charged cell gives a BRMIX warning, as it starts from neutral atoms. Every run is a single point at a structure that r²SCAN relaxed in our DFT code, in a cell that a learned potential had quenched. A defect's structure is a minimum from a search about one site. It needn't be the lowest there, nor its charge the stable one. The cell has one defect for about 100 O, and a uniform background cancels any charge. Its O are matched to the perfect film's by the least movement, which also names any vacant site, and a distance from the defect is from the nearest of that site and its H. r²SCAN and LAK are meta-GGAs, and HSE06 is a screened hybrid. A shift is a core electron's binding energy, as XPS sees it, less its element's mean in the perfect cell. An initial-state shift has no hole, and is that of the depth of r²SCAN's 1s level, for the metals too. A shift with the hole comes from the cost in total energy of taking an electron from one atom's O 1s, In 3d, Ga 2p or Zn 2p shell and out of the cell, while the valence electrons relax, without spin, and the atoms and the other core electrons are held. That cost less the 1s level's depth is set against its mean over eight O, or two atoms of that metal, drawn at random from the perfect cell, and the difference is added to the initial-state shift. A defect's cell is aligned with the perfect one on the levels of the half of the atoms that lie furthest from the defect. The atoms described are any hydroxyl's O, the nearest metal to any H on metal and, where electrons are trapped, the nearby metal or pair of metals whose spheres gain most s electrons in r²SCAN. Beside an H, those must also match the metals that hold the electrons in our DFT code. If that leaves no O or no metal, the most changed one is added, which is that within 4 Å whose 1s level the defect moves most, up or down. In, Ga and Zn count as bonded to O within 2.65, 2.35 and 2.5 Å, and to H within 2.45, 2.2 and 2.25, and H to O within 1.3.", "film's_making": "The film is modelled by 8 cubic, periodic and stoichiometric cells of 168 atoms, with no surface and no hydrogen of their own. A learned potential cooled each from a melt, at 270 K/ps from 1,900 to 700 K, at no pressure. r²SCAN relaxed the cells to zero pressure, though a cube keeps a shear stress of about 1 GPa, and aged them: it put a vacancy (neutral, and +2) or a proton at each O, or a hydride beside each metal atom, relaxed, undid that and relaxed again, and kept any form that was over 0.04 eV lower with no O–O or metal–metal bond. A wider search can still find lower ones. A sputtered or ALD film isn't made so, and its structure may differ.", "known_errors": "An initial-state shift can have the wrong sign beside a defect: in our first 450 or so defects, r²SCAN's hole added 0.4 to 1.0 eV at a hydroxyl, and took 0.3 to 1.0 eV from a metal with trapped electrons, 0.2 ± 0.1 from a hydride's metal and 0.1 ± 0.2 from an O beside a vacancy. Beside a charged defect that was alone, with no free carriers, the shifts would be roughly 0.2 eV higher for each positive charge and lower for each negative one, which can be 100% of them, and that isn't added. The few drawn atoms leave the zero of the shifts with a hole unsure by about 0.04 eV, or 8% of a shift of 0.5 eV. In five defects' cells, a cutoff of 600 eV or four k-points moved r²SCAN's shifts by at most 0.01 eV, or 2% of their mean size. Between gases, such shifts were within about 5% of those of PySCF with all electrons, though each metal had only two or three gases. No larger cell was tried, and no second code has repeated a film.", "lab_check": "Against hydroxyls' measured O 1s shifts in eight crystalline hydroxides and oxyhydroxides, r²SCAN's were 14% (0.16 eV) off on average, mostly too small, which passes our bar of 25%. LAK's and HSE06's were 12% off. In amorphous InGaZnO₄, ZnGa₂O₄ and ZnAl₂O₄, seven separations of O 1s from a metal's line, less the same in that metal's own oxide, were 92% (0.23 eV) off in r²SCAN, which misses that bar, though the sources themselves scatter by 0.1 to 0.3 eV. The shifts of metal–metal bonds in GaSe and InSe had the right sign and were 33% too small, but are too few for a test. No shift at a vacancy or a hydride was checked.", "series": "XPS shifts: added H atoms in amorphous InGaZnO₄ (cooled at 270 K/ps)", "cell": {"name": "cell 2, site 107", "atoms_with_no_defect": "In24 Ga24 Zn24 O96", "side_Å": 13.05, "film's_density_g/cm³": 5.75}, "charge": "−1", "hydrogen_is": "a hydroxyl", "atoms_within_4_Å_of_the_defect_or_described_below,_by_their_numbers_in_this_cell,_xyz_in_Å": "H 168: 0.00 0.00 0.00; O 107: 0.64 -0.43 0.61; O 119: -0.56 1.17 -1.13; Ga 44: 2.54 0.10 0.29; Zn 60: 0.60 0.28 -2.49; Ga 41: 1.05 -2.35 0.65; Zn 71: -2.41 0.97 -0.61; O 115: 2.34 -0.19 -1.59; O 128: -0.44 -2.78 -0.42; O 106: -2.74 -0.83 0.29; In 14: -0.38 1.78 2.39; Ga 35: 0.19 2.82 -1.51; O 113: 2.59 -1.37 1.57; Ga 25: -2.10 -2.59 0.35; O 99: 1.70 1.35 2.92; O 134: 3.09 1.83 0.65; Zn 50: 2.23 -2.17 -2.16; O 90: 0.88 -1.41 -3.42; O 160: 2.41 -3.08 -0.48; O 77: 1.02 2.22 -3.14", "about_this_form": ["In r²SCAN this form's highest filled level lies over the conduction edge or within 0.3 eV of it, so in a larger cell the band may take its electrons.", "Its H is bonded as at charge +1, and metals nearby trap the two further electrons. Except in Ga-rich films with no In, such forms nearly always lie over their site's form at +1 in HSE06, even with the Fermi level at the conduction edge.", "The film doesn't go back once this defect is undone, so its changes include a lasting rearrangement."], "atoms": [{"line": "O 1s of atom 107", "is": "a hydroxyl's O", "neighbours_(and_how_many_O_each_metal_has)": "Ga at 1.96 Å (5 O), Ga at 1.99 Å (5 O); H at 0.982 Å", "from_the_defect_Å": 0.98, "in_the_perfect_film": "Ga at 1.84 Å (4 O), Ga at 1.97 Å (5 O), In at 2.06 Å (5 O)", "moved_from_there_Å": 2.13, "initial-state_shift_in_r²SCAN_eV": 0.4, "of_which_the_change_from_the_perfect_film_eV": 0.44, "shift_with_the_hole_eV": {"r²SCAN": 0.93, "LAK": 1.04, "HSE06": 0.92}}, {"line": "In 3d of atom 14", "is": "a metal with a share of the trapped electrons", "neighbours": "O at 2.19 and 2.21 Å; nearest metal Zn at 3.09 Å", "from_the_defect_Å": 3.0, "in_the_perfect_film": "O at 2.06, 2.08, 2.14, 2.20 and 2.27 Å; nearest metal Ga at 3.16 Å", "moved_from_there_Å": 0.69, "s_electrons_gained_in_r²SCAN": 0.36, "initial-state_shift_in_r²SCAN_eV": -0.15, "of_which_the_change_from_the_perfect_film_eV": -0.71, "shift_with_the_hole_eV": {"r²SCAN": -0.81, "LAK": -0.76, "HSE06": -0.92}}], "other_atoms_within_4_Å": {"columns": "the atom (and its neighbours), its distance from the defect in Å, its initial-state shift in r²SCAN, and the change in that from the perfect film, in eV", "rows": ["O 119 (GaZn2) 1.72 0.28 0.95", "Ga 44 (5 O, was 4 O) 2.55 0.12 0.19", "Zn 60 (5 O, was 4 O) 2.58 0.12 0.40", "Ga 41 (5 O, was 4 O) 2.65 0.25 -0.26", "Zn 71 (3 O) 2.67 0.47 0.27", "O 115 (GaZn3, was GaZn2) 2.84 0.05 0.29", "O 128 (Ga2Zn) 2.84 0.10 -0.64", "O 106 (Ga2Zn) 2.88 0.18 -0.27", "Ga 35 (4 O, was 5 O) 3.21 0.46 0.41", "O 113 (In2Ga2, was InGa2) 3.32 -0.04 -0.72", "Ga 25 (4 O) 3.35 -0.04 -0.25", "O 99 (In3) 3.64 -0.67 -0.41", "O 134 (InGa2, was In2Ga2) 3.65 -0.04 -0.40", "Zn 50 (4 O) 3.79 0.27 -0.23", "O 90 (InGaZn2) 3.80 -0.08 -0.11", "O 160 (InGaZn2) 3.93 0.31 -0.53", "O 77 (InGaZn2) 3.98 0.91 0.55"]}, "initial-state_shifts_in_r²SCAN_of_the_cell's_95_O_other_than_a_hydroxyl's": {"mean_change_from_the_perfect_film_of_the_10_within_4_Å_eV": -0.13, "greatest_eV": {"here": 0.91, "at_the_same_sites_in_the_perfect_film": 0.89}, "number_over_+0.8_eV": {"here": 1, "at_the_same_sites_in_the_perfect_film": 3}}, "rough_addition_to_the_shifts_beside_the_defect_if_it_were_alone,_with_no_background_or_free_carriers,_as_a_point_charge_in_the_film's_calculated_static_permittivity_eV": -0.21, "mean_seconds_for_one_hole_on_16_vCPUs,_with_the_last_two_starting_from_r²SCAN's_orbitals": {"the start in PBEsol": 348, "r²SCAN": 560, "LAK": 719, "HSE06": 3102}, "run_times": ["r²SCAN ground state, with core levels and field gradients, in VASP, 2 runs (168 to 169 atoms): 475 to 799 s each on 16 vCPUs (AMD EPYC, Intel Xeon).", "single points with a core hole in r²SCAN, then LAK, then HSE06, in VASP, 2 runs (169 atoms): 3,769 to 5,689 s each on 16 vCPUs (AMD EPYC).", "LAK ground state, with core levels and field gradients, in VASP (169 atoms): 806 s on 16 vCPUs (AMD EPYC).", "HSE06 ground state, with core levels and field gradients, in VASP (169 atoms): 3,181 s on 16 vCPUs (Intel Xeon)."]}